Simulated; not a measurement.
{"what": "the F 1s, Si 2p and O 1s XPS lines at a defect", "defect": "a dangling bond on Si, backed by one Ge, one O and one Si", "passivant": "F", "place": "0.6 Å into the Si₀.₅Ge₀.₅ from interface 1, the upper (001) face of Si₀.₅Ge₀.₅ under SiO₂", "stack": "HfO₂/SiO₂ on Si₀.₅Ge₀.₅(001)", "series": ["XPS lines: one dangling bond's passivants (at H102, a dangling bond on Si, backed by one Ge, one O and one Si) in a stack of HfO₂/SiO₂ on Si₀.₅Ge₀.₅(001), by the passivant", "XPS lines: F on the dangling bonds in a stack of HfO₂/SiO₂ on Si₀.₅Ge₀.₅(001)", "XPS lines: F, at the dangling bond that H102 leaves in a stack of HfO₂/SiO₂ on Si(001), and in stacks of the same bonding, by the channel's share of Ge"], "model": "The clean cell has 289 atoms and is 10.9 × 10.9 Å in the plane. It repeats 16 Å of Si₀.₅Ge₀.₅, 6 Å of amorphous SiO₂, 10 Å of amorphous HfO₂ and 6 Å of amorphous SiO₂, with no vacuum. The cell is a periodic stack of 16 Å of Si₀.₅Ge₀.₅(001), at Si's r²SCAN lattice in the plane, and 10 Å of amorphous HfO₂, of about 9.5 g/cm³, with 6 Å of amorphous SiO₂ between them on each side. The alloy is ordered, and its outermost plane on each face is all Si. The channel's two faces have 24 Si–O and 4 Si–H bonds, and 2 Si–Si between their own atoms. The film has just enough oxygen to close every shell. The learned potentials NEP89 and PET-MAD melted the film and cooled it over about 160 ps, with restraints that kept the faces' chosen bonds, the layers and a small dipole, and kept it from crystallising. It was chosen from several such quenches for a clean gap and a weak field in the channel, in r²SCAN, as HfO₂/SiO₂ on Si(001), whose elements were then changed. r²SCAN made and undid 12 defects in it, to let it settle, and relaxed its atoms and its period. A real interface has many local structures, and this is only one model.", "method": "XPS binding energies by ΔSCF in VASP 6.6.1, with plane waves to 420 eV and PAW potentials, in the screened hybrid HSE06, the meta-GGA r²SCAN and the GGA PBEsol, each self-consistent. A binding energy is the total energy with one core electron taken from one atom, less the ground state's, with the atoms held. The valence electrons relax about the hole. The hole is spherical and has no spin, and the other core electrons are frozen, so there are no multiplets, spin–orbit splittings, satellites or widths. The structures were relaxed beforehand in our DFT code's HSE06. The runs have the one k-point (¼, ¼, ¼). The electron leaves the cell, and the hole's periodic images are removed by this study's own solution of Komsa and Pasquarello's model, with the layers' calculated optical permittivities. That leaves a lone hole at its nearest interface, with the thick layer on each side going on for ever, and with any layer of under 8.5 Å between them as it is. No layer has free carriers. The defect has the lowest form that a search found near its site, from starts that were built by rule or proposed by learned potentials. It's named as it was built, and its bonds show what it became. Only a few of the added and near atoms have a hole. Most near ones were picked for a bond to an added atom or for the largest change of their potential in our DFT code, so they aren't typical. Each charge has the spin that a search for lower electronic states found in our DFT code, and keeps it with the hole. Of the charges that stayed at the defect, those given are up to three that HSE06 has lowest as the Fermi level crosses the gap of Si₀.₅Ge₀.₅, with the one at its top, and the neutral one of a bare O vacancy. None under −4 was tried, and those over +4 only for some impurities and added protons. The defect's own images are removed by that model too, with static permittivities, and its cell is lined up with the clean stack at the far atoms. The PAW files are F, Ge_d_GW, H, Hf_sv_GW, O and Si_GW. VASP's warning from BRMIX comes once, as a charged cell's run starts from neutral atoms' densities, and is harmless there. Where mixing didn't settle, a run went on by direct minimisation, and any error from FEXCP is that first try's.", "known_errors": "Against measurements, this study's HSE06 values (r²SCAN's at metals) were off on average by 0.32 eV (28.4%) in 55 shifts of atoms at interfaces or defects (with the right sign in 50 of the 51 of 0.3 eV or more), 0.33 eV (12.1%) in 16 shifts between layers (with the right sign in 16 of the 16 of 0.3 eV or more) and 0.42 eV (42% of a typical shift of 1 eV) in 38 lines counted from another element's or from a metal's Fermi level. Our marks are 25% with nine right signs in ten for each of the first two groups, and 0.5 eV for the third. By those, the first misses. Without GeO₂'s values, whose miss led us to change Ge's PAW file, the first group was 0.29 eV (26.6%) off, and the first misses. 49 more measured values have no calculated one. A measured peak's assignment to a bonding is itself often inferred, and some were measured on another shell, as Ga's and Ge's 3d. Of the shifts in the first two groups, Si's 36 were 0.20 eV (10.8%) off; O's 12 were 0.50 eV (32.1%) off. As a test of the frozen core, HSE06's shifts between gas molecules were set against all-electron ΔSCF in PySCF: F 1s was, on average over 9 shifts, 0.05 eV (3%) off, mostly too large; Si 2p was, on average over 5 shifts, 0.26 eV (12%) too large; O 1s was, on average over 15 shifts, 0.02 eV (1%) off. In r²SCAN, a cell of twice the area moved six shifts in three clean stacks by up to 0.04 eV (4% of a shift of 1 eV), and a 4 × 4 mesh of k-points by up to 0.01. A shift between two layers includes this model's interface dipole. Its error can only be judged from the band offsets, which have the functional's own error too. In our DFT code's HSE06 its barrier for holes from amorphous HfO₂ into amorphous SiO₂, as a mean over its interfaces, is 0.54 eV (53%) under the median of 2 laboratories' measurements. Over this study's defects the size checks average 0.02, 0.03 and 0.07 eV at charges 0, ±1 and ±2 (about 9, 3 and 6% of the initial-state changes), though far-reaching forms have none. At ±3 and ±4, where few have one, the correction for the defect's images averages 0.4 eV (25%). No higher charge has one, so those are the least sure. ", "notes": ["No value is given where the far atoms' levels don't move as a lone hole would move them, so that its images can't be removed. That is so in HSE06 for O270 in the clean stack.", "A hole and its periodic images can pull an empty level under the filled ones, and the lowest state then has electrons in that level, which sudden photoemission need not put there. Where that happened or was likely, or the run didn't settle, the value is instead that of the state which direct minimisation reaches from the ground state's orbitals, with no empty bands, of which VASP warns. That is so in r²SCAN and PBEsol for O270 in the clean stack, O247 in the clean stack and O142 in the clean stack."], "conventions": "A shift is positive where the binding energy is higher, and counts from a layer's mean line in the clean stack: Si 2p from that of the Si₀.₅Ge₀.₅ and O 1s from that of the amorphous SiO₂ between interfaces 1 and 2. A mean line is that of the layer's regular inner atoms, with their mean initial state and the mean screening of up to three of them. A shift's initial-state part is that of the core's Kohn–Sham level in the ground state, and its final-state part is the rest, which comes from how the hole is screened. Each binding energy is calculated as a difference from the same line in a gas, and put on an absolute scale by the measured F 1s at 694.23 eV in HF (as given in Huang, J. Chem. Theory Comput., 20, 7990, 2024), Si 2p at 107.3 eV in SiH₄ (as given in Ozaki, arXiv:1607.05544, 2016) and O 1s at 539.9 eV in H₂O (as given in Huang, J. Chem. Theory Comput., 20, 7990, 2024). A shift uses no measured value. The valence edge of Si₀.₅Ge₀.₅ is its bulk's, at the layer's middle in the clean stack, in each functional's own bands, and a crystal's includes spin–orbit coupling. Its distance from this cell's last filled level is our DFT code's, with r²SCAN's for PBEsol. A measurement from the Fermi level is higher by that level's height over the edge. An IAO charge is an atom's charge in our DFT code's intrinsic atomic orbitals, in HSE06, without the hole. Atoms keep their numbers in the clean stack. A depth counts from the plane that divides two layers, which an interface's own atoms can lie on either side of. Interface 1 is the upper (001) face of Si₀.₅Ge₀.₅ under SiO₂. Interface 2 is the first interface of SiO₂ with HfO₂. Interface 3 is the second interface of SiO₂ with HfO₂. Interface 4 is the lower (001) face of Si₀.₅Ge₀.₅ under SiO₂. Added atoms follow the last. A change is an atom's binding energy with the defect, less its own in the clean stack. Places in Å count from the defect's centre, with z across the layers.", "mean_lines_of_the_clean_stack": [{"line": "Si 2p", "layer": "Si₀.₅Ge₀.₅", "inner_atoms": 32, "of_which_a_hole_counts_in_the_mean": 1, "shift_eV": "the zero", "Si 2p binding energy from the valence edge of Si₀.₅Ge₀.₅, eV": {"HSE06": 99.69, "r²SCAN": 99.8, "PBEsol": 100.09}, "standard_deviation_of_their_initial_state_shifts_in_PBEsol_eV": 0.07, "slope_of_the_layer's_initial_state_shifts_along_z_in_PBEsol_eV_per_nm": 0.03, "part of the line that is screening by the other layers, in the continuum model, eV": 0.02}, {"line": "Si 2p", "layer": "amorphous SiO₂ between interfaces 1 and 2", "inner_atoms": 9, "of_which_a_hole_counts_in_the_mean": 3, "shift_eV": {"HSE06": 3.7, "r²SCAN": 3.79, "PBEsol": 3.4}, "Si 2p binding energy from the valence edge of Si₀.₅Ge₀.₅, eV": {"HSE06": 103.39, "r²SCAN": 103.59, "PBEsol": 103.49}, "standard_deviation_of_their_initial_state_shifts_in_PBEsol_eV": 0.22, "slope_of_the_layer's_initial_state_shifts_along_z_in_PBEsol_eV_per_nm": -0.36, "part of the line that is screening by the other layers, in the continuum model, eV": -0.56}, {"line": "O 1s", "layer": "amorphous SiO₂ between interfaces 1 and 2", "inner_atoms": 14, "of_which_a_hole_counts_in_the_mean": 3, "shift_eV": "the zero", "O 1s binding energy from the valence edge of Si₀.₅Ge₀.₅, eV": {"HSE06": 532.53, "r²SCAN": 532.81, "PBEsol": 532.93}, "standard_deviation_of_their_initial_state_shifts_in_PBEsol_eV": 0.16, "slope_of_the_layer's_initial_state_shifts_along_z_in_PBEsol_eV_per_nm": -0.36, "part of the line that is screening by the other layers, in the continuum model, eV": -0.55}, {"line": "O 1s", "layer": "amorphous HfO₂", "inner_atoms": 27, "of_which_a_hole_counts_in_the_mean": 2, "shift_eV": {"HSE06": -1.42, "r²SCAN": -1.46, "PBEsol": -1.39}, "O 1s binding energy from the valence edge of Si₀.₅Ge₀.₅, eV": {"HSE06": 531.11, "r²SCAN": 531.35, "PBEsol": 531.54}, "standard_deviation_of_their_initial_state_shifts_in_PBEsol_eV": 0.23, "slope_of_the_layer's_initial_state_shifts_along_z_in_PBEsol_eV_per_nm": 0.02, "part of the line that is screening by the other layers, in the continuum model, eV": 0.01}, {"line": "Si 2p", "layer": "amorphous SiO₂ between interfaces 3 and 4", "inner_atoms": 8, "of_which_a_hole_counts_in_the_mean": 3, "shift_eV": {"HSE06": 3.88, "r²SCAN": 3.96, "PBEsol": 3.54}, "Si 2p binding energy from the valence edge of Si₀.₅Ge₀.₅, eV": {"HSE06": 103.57, "r²SCAN": 103.76, "PBEsol": 103.63}, "standard_deviation_of_their_initial_state_shifts_in_PBEsol_eV": 0.54, "slope_of_the_layer's_initial_state_shifts_along_z_in_PBEsol_eV_per_nm": -0.12, "part of the line that is screening by the other layers, in the continuum model, eV": -0.57}, {"line": "O 1s", "layer": "amorphous SiO₂ between interfaces 3 and 4", "inner_atoms": 16, "of_which_a_hole_counts_in_the_mean": 3, "shift_eV": {"HSE06": -0.02, "r²SCAN": -0.03, "PBEsol": -0.04}, "O 1s binding energy from the valence edge of Si₀.₅Ge₀.₅, eV": {"HSE06": 532.51, "r²SCAN": 532.78, "PBEsol": 532.89}, "standard_deviation_of_their_initial_state_shifts_in_PBEsol_eV": 0.33, "slope_of_the_layer's_initial_state_shifts_along_z_in_PBEsol_eV_per_nm": -0.12, "part of the line that is screening by the other layers, in the continuum model, eV": -0.56}], "the_same_atoms_in_the_clean_stack": [{"atom": "Si91", "place": "0.7 Å into the Si₀.₅Ge₀.₅ from interface 1", "bonds_angstrom": {"H102": 1.477, "O97": 1.661, "Si88": 2.324, "Ge81": 2.34}, "iao_charge": 0.69, "Si 2p shift, eV": {"HSE06": 0.94, "r²SCAN": 0.99, "PBEsol": 0.84}, "parts_of_PBEsol's_shift_eV": {"initial_state": 0.19, "final_state": 0.65}}, {"atom": "O97", "place": "0.1 Å into the Si₀.₅Ge₀.₅ from interface 1", "bonds_angstrom": {"Si94": 1.646, "Si91": 1.661}, "bond_angles_degrees": [143], "iao_charge": -0.89, "O 1s shift, eV": {"HSE06": -1.04, "r²SCAN": -1.0, "PBEsol": -1.0}, "parts_of_PBEsol's_shift_eV": {"initial_state": 0.11, "final_state": -1.11}}], "with_the_defect": [{"charge": "0", "net_spin_moment_mu_B": 0, "Fermi levels at which our DFT code's HSE06 has it lowest of the charges that stayed at the defect, in eV over the valence edge of Si₀.₅Ge₀.₅ where that layer comes nearest, in a gap of 0.74 eV": [0.0, 0.74], "place": "0.2 Å into the Si₀.₅Ge₀.₅ from interface 1", "new_bonds_angstrom": {"Si91–F290": 1.6}, "atoms_with_a_hole": [{"atom": "F290", "which": "added", "place": "0.4 Å into the amorphous SiO₂ from interface 1", "bonds_angstrom": {"Si91": 1.601}, "iao_charge": -0.54, "F 1s binding energy from the valence edge of Si₀.₅Ge₀.₅, eV": {"HSE06": 685.64, "r²SCAN": 685.99, "PBEsol": 686.02}}, {"atom": "Si91", "which": "bonded to the added F", "place": "0.8 Å into the Si₀.₅Ge₀.₅ from interface 1", "bonds_angstrom": {"F290": 1.601, "O97": 1.649, "Si88": 2.316, "Ge81": 2.329}, "iao_charge": 1.14, "Si 2p shift, eV": {"HSE06": 1.87, "r²SCAN": 1.91, "PBEsol": 1.69}, "parts_of_PBEsol's_shift_eV": {"initial_state": 0.9, "final_state": 0.79}, "change_eV": {"HSE06": 0.93, "r²SCAN": 0.91, "PBEsol": 0.85}, "parts_of_PBEsol's_change_eV": {"initial_state": 0.71, "final_state": 0.14}}, {"atom": "O97", "which": "2.1 Å from the defect's centre", "place": "0.1 Å into the Si₀.₅Ge₀.₅ from interface 1", "bonds_angstrom": {"Si91": 1.649, "Si94": 1.657}, "bond_angles_degrees": [142], "iao_charge": -0.89, "O 1s shift, eV": {"HSE06": -0.86, "r²SCAN": -0.84, "PBEsol": -0.85}, "parts_of_PBEsol's_shift_eV": {"initial_state": 0.26, "final_state": -1.11}, "change_eV": {"HSE06": 0.17, "r²SCAN": 0.17, "PBEsol": 0.15}, "parts_of_PBEsol's_change_eV": {"initial_state": 0.15, "final_state": 0.0}}], "near_atoms_angstrom": {"Si91": [-0.43, -0.38, -0.56], "F290": [0.43, 0.38, 0.56], "O97": [-1.48, -1.46, 0.1], "Ge81": [1.14, -1.55, -1.82], "Si88": [-1.66, 1.24, -1.67], "O129": [-1.28, 0.31, 2.55], "O272": [0.66, -1.63, 2.59], "Si217": [-0.79, -1.11, 3.18], "O101": [2.65, -2.3, 0.91], "Si175": [-1.5, 1.9, 2.71], "Si94": [-2.61, -2.6, -0.32], "O107": [-2.36, 2.46, 1.44], "Si96": [-3.06, 2.23, -0.03], "O205": [-0.07, 2.65, 2.74], "O103": [2.09, 3.11, 1.21], "Si119": [2.17, -2.23, 2.46], "Si80": [-3.03, -0.13, -3.01], "Ge73": [-0.28, -2.98, -3.11], "Si275": [0.87, 3.77, 2.08]}, "PBEsol's initial-state changes of the near atoms' lines, with no hole, eV": {"Si91 2p": 0.71, "O97 1s": 0.15, "Ge81 2p": 0.01, "Si88 2p": -0.01, "O129 1s": -0.11, "O272 1s": -0.08, "Si217 2p": -0.06, "O101 1s": -0.01, "Si175 2p": -0.05, "Si94 2p": 0.09, "O107 1s": -0.01, "Si96 2p": 0.03, "O205 1s": -0.06, "O103 1s": -0.05, "Si119 2p": -0.03, "Si80 2p": 0.02, "Ge73 2p": 0.02, "Si275 2p": -0.03}}], "agreement_of_the_functionals_on_the_changes": {"margin": 0.1, "all methods": {"on_each_atom's_sign": {"agree": 2, "disagree": 0}, "on_each_pair's_order": {"agree": 1, "disagree": 0}}, "r²SCAN against HSE06": {"on_each_atom's_sign": {"agree": 2, "disagree": 0}, "on_each_pair's_order": {"agree": 1, "disagree": 0}, "mean_difference": -0.01, "mean_absolute_difference_as_percent_of_the_mean_size": 1.8, "mean_absolute_difference_in_changes_between_atoms_as_percent_of_their_mean_size": 2.6}, "PBEsol against HSE06": {"on_each_atom's_sign": {"agree": 2, "disagree": 0}, "on_each_pair's_order": {"agree": 1, "disagree": 0}, "mean_difference": -0.05, "mean_absolute_difference_as_percent_of_the_mean_size": 9.1, "mean_absolute_difference_in_changes_between_atoms_as_percent_of_their_mean_size": 7.9}}, "median minutes for one hole on 32 CPUs, with each functional starting from the last one's orbitals": {"PBEsol": 16.4, "r²SCAN": 12.2, "HSE06": 92.4}, "run_times": ["single points of the ground state in VASP, in PBEsol, then r²SCAN, then HSE06, 2 runs (289 atoms): 7,638 to 10,082 s each on 32 vCPUs (AMD EPYC).", "single points with a core hole in VASP, in PBEsol, then r²SCAN, then HSE06, 21 runs (289 atoms): 4,735 to 29,966 s each on 32 vCPUs (AMD EPYC, Intel Xeon).", "single points with a core hole and no empty bands in VASP, from PBEsol's ground state, in PBEsol, then r²SCAN, 3 runs (289 atoms): 1,320 to 2,032 s each on 32 vCPUs (AMD EPYC)."]}